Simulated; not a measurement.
{"formula": "BaAg2GeSe4", "space_group": "I222", "property": "point defect", "of": {"defect": "N on Se's site"}, "method": {"name": "r²SCAN+rVV10 supercell at one k-point, searched from several starting structures in PBEsol, corrected for its size, and set against HSE06's band edges", "program": "VASP 6.6.1, with our DFT code for the band edges and the permittivity, and pydefect 0.10.1 for the correction", "known_error": "Twenty-four acceptors' levels were 0.26 eV from measured ones on average, and mostly too deep; formation energies were 0.5 eV off for Schottky and Frenkel pairs, nearly all in halides, and a like calculation of neutral oxygen vacancies was 0.8 eV off."}, "notes": ["N₂ is taken as no richer than at 1000 K and 1 bar, and all else is at 0 K.", "Only the nearest neighbours are listed, so longer bonds may be left out.", "The remaining notes are on the crystal's structure and ground state.", "r²SCAN+rVV10 puts Cu's and Ag's filled d levels too high, so such a compound's gap is typically 0.6 to 1.1 eV too narrow, and can close."], "caution": "Some of these results are doubtful; see the notes after them.", "structure": {"cell": {"a": 7.05, "b": 7.276, "c": 8.221}, "sites": [["Ag", "4i", 0, 0, 0.3148], ["Ba", "2b", 0.5, 0, 0], ["Ge", "2d", 0, 0.5, 0], ["Se", "8k", 0.1927, 0.3081, 0.8377]], "relaxed_in": "r²SCAN+rVV10", "starting_structure": "a measured one from the Crystallography Open Database"}, "values": {"host_band_gap_eV": 0.92, "stable_charges": [0, -1], "transition_levels": [{"charges": "0/-1", "above_valence_band_eV": 0.04, "below_conduction_band_eV": 0.89, "kind": "shallow acceptor"}], "formation_energy_with_fermi_level_at_valence_band_top_eV": {"0": 3.07, "-1": 3.11}, "formation_energy_with_fermi_level_in_mid_gap_eV": 2.65, "growth_for_these_energies": {"favours_the_defect": "most", "chemical_potentials_from_elements_at_0_K_eV": {"N": -1.03, "Se": -0.56}, "in_equilibrium_with": ["elemental Ag", "elemental Ge", "N₂ gas at 1000 K and 1 bar", "solid Ba₂GeSe₄ from the Materials Project"]}}, "ground_state": {"method": "r²SCAN+rVV10", "program": "our DFT code", "energy_above_hull_meV_per_atom": 0, "magnetic_order": "none"}, "notes_on_the_results": {"notes": ["Charges from +1 to −1 were calculated, in a supercell of 48 atoms whose images lie 11.0 Å apart. There, at one mean-value k-point, away from Γ, VASP relaxed six defect structures with PBEsol, and then, with r²SCAN+rVV10, the best at each charge that the defect held. A relaxation stops, often at its first step in the second functional, once it is predicted to gain under 4 meV more in the first or 8 meV in the second, and that gain is counted. One that runs out of steps may have up to 50 meV left. The size correction (after Kumagai and Oba) uses a static permittivity of 10.3 to 14.1 by axis, from our DFT code's perturbation theory with r²SCAN. That functional gives this crystal a direct gap of only 0.42 eV, so the permittivity is a rough one, from a coarse k-mesh that avoids the points of high symmetry.", "Aligned by the mean electrostatic potential, HSE06's valence-band top lies 0.30 eV below r²SCAN+rVV10's, and its conduction-band bottom 0.24 eV above r²SCAN+rVV10's, whose gap is 0.38 eV with the supercell's settings. Unless it is said below, a deep level stays put while those edges move, so its depth changes by that edge's shift.", "The level (0/−1) is shallow: no deeper state of its hole was found by a search that began in PBEsol, and a hydrogen-like model with a calculated band mass of 0.37 free-electron masses binds it by roughly 0.036 eV.", "At a charge of −1, it has 1 Ge at 1.79 Å and 1 Ag at 2.19 Å, where Se had 1 Ge at 2.36 Å and 2 Ag at 2.58 to 2.91 Å, and lies 0.3 Å off the site, and one Ba atom has moved 0.8 Å towards the defect's site."]}, "run_times": {"this_property": ["Our DFT code, r²SCAN single point, 2 runs (8 atoms): 8 s (4×4×4 k-mesh) and 15 s (192 k-points) on 4 vCPUs (AMD EPYC).", "Our DFT code, r²SCAN single point with band energies, 3 runs (8 atoms): from 12 s (108 k-points, bands at 4 k-points) to 30 s (108 k-points, bands at 95 k-points) on 4 vCPUs (AMD EPYC), summing to 55 s.", "Our DFT code, HSE06 single point with band energies (8 atoms, 4×4×4 k-mesh, bands at 1 k-point): 70 s on 16 vCPUs (AMD EPYC).", "Our DFT code, HSE06 single point (8 atoms, 4×4×4 k-mesh): 31 s on 16 vCPUs (AMD EPYC).", "Our DFT code, r²SCAN DFPT permittivity and Born charges with their ground state (8 atoms, 45 k-points): 7.3 min on 4 vCPUs (AMD EPYC).", "Our DFT code, r²SCAN DFPT Γ-point phonons with their ground state (8 atoms, 45 k-points): 8.6 min on 16 vCPUs (AMD EPYC).", "pydefect, finite-size charge corrections, 5 runs: 2 s each on 4 vCPUs (Intel Xeon), summing to 10 s.", "Its runs, timed or not, include those on the perfect crystal, and any on an element, but not those behind its hull of competing phases."]}}